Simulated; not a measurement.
{"formula": "ThRu2SiC", "space_group": "Cmcm", "property": "Mössbauer parameters", "of": {"nucleus": "99Ru"}, "method": {"name": "r²SCAN", "program": "dft", "known_error": "In our tests its isomer shifts missed 11 measured ones by 0.06 mm/s on average, of a range of 1.9."}, "notes": ["The parameters are for atoms at rest. Velocities are for the γ ray of 89.4 keV. The coupling is eQVzz, for the excited level's tabulated quadrupole moment Q of +231 mb (Stone, IAEA, INDC(NDS)-0833, 2021).", "The isomer shift is against Ru metal, from the density at the nucleus by a straight line that is fitted to the measured shifts of 11 sites. Four of those are complex ions, which we calculated in salts of our own choice. We haven't compared this nucleus's calculated couplings with measured ones.", "Spin–orbit coupling is left out, which can move the gradients at and beside Th. In our tests it moved some heavy elements' by next to nothing, and Bi's in Bi₂Se₃ by over half."], "structure": {"cell": {"a": 3.948, "b": 11.183, "c": 7.159}, "sites": [["Th", "4c", 0, 0.4445, 0.25], ["Ru", "8f", 0, 0.1641, 0.056], ["Si", "4c", 0, 0.7258, 0.25], ["C", "4a", 0, 0, 0]], "relaxed_in": "r²SCAN", "starting_structure": "a calculated one from the Alexandria database"}, "values": {"sites": {"Ru": {"isomer_shift_mm_per_s": -0.15, "quadrupole_coupling_mm_per_s": -0.41, "Vzz_1e21_V_per_m2": -5.27, "asymmetry": 0.54, "Vzz_axis": "at 85° to its shortest bond (to C)"}}}, "ground_state": {"method": "r²SCAN", "program": "dft", "energy_above_hull_meV_per_atom": 0, "magnetic_order": "none"}, "notes_on_the_results": {"notes": ["By Löwdin's projections, Ru's d orbitals hold 7.26 electrons, and dxy + dx²−y² − (dxz + dyz)/2 − dz² is −0.14, with z along the axis of Vzz. These counts move charge from anions to cations, so they compare only between sites with like neighbours, and to about 0.03 electron. A positive imbalance makes Vzz more positive, but uneven p orbitals, which aren't counted, often outweigh it."]}, "run_times": {"this_property": ["r²SCAN single point with electric field gradients, 2 runs (10 atoms): 14 s (1,152 k-points) and 25 s (2,400 k-points) on 16 vCPUs (Intel Xeon).", "r²SCAN single point (10 atoms, 540 k-points): 40 s on 4 vCPUs (Intel Xeon).", "Together these used 13 vCPU-minutes."]}}